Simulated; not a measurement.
{"formula": "C12H8Br2O2S", "space_group": "C2/c", "property": "orbital make-up of the electronic states", "method": {"name": "r²SCAN+rVV10, with Löwdin's projections of the states", "program": "our DFT code", "known_error": "In our tests on 61 crystals, our DFT code and VASP agreed within 0.05 eV on a centre and 1 point on a share nine times in ten, but another choice of orbitals often changes a share by 10 to 60% of itself, and typically moves a centre by 0.1 eV, or by 0.3 for an early metal's d and 0.7 for a metal's p."}, "notes": ["Our DFT code projects the states on free atoms' orbitals, made orthogonal by Löwdin's method, and our own script averages over energy, so counts and shares are approximate.", "A shell's centre is the mean energy of the middle 80% of its filled states, over all its element's atoms, and its marks are the means around their 10% and 90% points. Its count includes its share of the bonds, so a formally empty shell has one too.", "Energies are from the valence-band top, and states are counted down to −12 eV. A shell may have gaps between its marks, so its centre is a mean and needn't be a level. Weight in a distant band can pull a mark far out, and the centre too.", "The shares of the highest filled and the lowest empty state are means over any states that are degenerate with them. Those within 0.3 eV can differ, since a flatter band nearby can outweigh that state.", "The rest of the states lies in shells that aren't named, such as most elements' outer s, or in no orbital, as between the atoms.", "These states are calculated without spin–orbit coupling, which would split Br 4p.", "The remaining notes are on the crystal's structure and ground state.", "In a crystal of molecules, the gap in r²SCAN+rVV10 was typically 35 to 45% narrower than by G₀W₀ in our tests."], "caution": "Some of these results are doubtful; see the notes after them.", "values": {"filled_shells": {"C 2p": {"electrons_per_atom": 2.8, "centre_eV": -4.51, "lower_mark_eV": -9.4, "upper_mark_eV": -0.8}, "H 1s": {"electrons_per_atom": 0.7, "centre_eV": -5.62, "lower_mark_eV": -9.8, "upper_mark_eV": -3.1}, "O 2p": {"electrons_per_atom": 4.8, "centre_eV": -3.05, "lower_mark_eV": -6.6, "upper_mark_eV": -1.4}, "S 3p": {"electrons_per_atom": 1.7, "centre_eV": -6.93, "lower_mark_eV": -10.3, "upper_mark_eV": -4.1}, "Br 4p": {"electrons_per_atom": 5.0, "centre_eV": -2.07, "lower_mark_eV": -5.2, "upper_mark_eV": -0.5}}, "shares_within_0.3_eV_of_the_valence_band_top_percent": {"C 2p": 62, "Br 4p": 34, "O 2p": 3, "the rest": 1}, "shares_within_0.3_eV_of_the_conduction_band_bottom_percent": {"C 2p": 80, "S 3p": 4, "Br 4p": 3, "O 2p": 3, "H 1s": 1, "the rest": 9}, "shares_of_the_highest_filled_state_percent": {"C 2p": 65, "Br 4p": 32, "O 2p": 2, "the rest": 1}, "shares_of_the_lowest_empty_state_percent": {"C 2p": 79, "S 3p": 5, "Br 4p": 3, "O 2p": 3, "the rest": 10}}, "structure": {"cell": {"a": 23.54, "b": 4.886, "c": 11.973, "beta": 117.96}, "sites": [["C", "8f", 0.0544, 0.2185, 0.4529], ["C", "8f", 0.0612, 0.0988, 0.3545], ["C", "8f", 0.1013, 0.3956, 0.5349], ["C", "8f", 0.1142, 0.1542, 0.3359], ["C", "8f", 0.1536, 0.4523, 0.515], ["C", "8f", 0.1611, 0.3341, 0.4171], ["H", "8f", 0.0126, 0.1784, 0.4658], ["H", "8f", 0.0966, 0.4877, 0.6123], ["H", "8f", 0.119, 0.0558, 0.2597], ["H", "8f", 0.2027, 0.3797, 0.4045], ["O", "8f", 0.0257, 0.2699, 0.6792], ["S", "4e", 0, 0.8774, 0.25], ["Br", "8f", 0.2159, 0.2983, 0.1279]], "relaxed_in": "r²SCAN+rVV10", "starting_structure": "a measured one from the Crystallography Open Database"}, "ground_state": {"method": "r²SCAN+rVV10", "program": "our DFT code", "energy_above_hull_meV_per_atom": 268, "magnetic_order": "none"}, "notes_on_the_results": {"notes": ["What a shell has below the lowest energy that is counted, as in the 2s bands of N, O and F, is left out, so its count can be short. That limit may run through a band here, so the marks and centres of S 3p may depend on it.", "The remaining notes are on the crystal's structure and ground state.", "Its volume ends 7% smaller than in the measured structure from which it began. The calculation leaves out thermal and zero-point expansion."]}, "run_times": {"this_property": ["Our DFT code, r²SCAN+rVV10 single point with density of states (50 atoms, 108 k-points, 864-point k-mesh for the density of states): 2.4 min on 16 vCPUs (AMD EPYC)."]}}